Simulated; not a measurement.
{"material": "amorphous SiO₂/largely crystalline HfO₂ with an oxide layer of 50% Ag and 50% V", "family": "dipole layers between amorphous silica and largely crystalline hafnia", "design": {"dopant": "Ag", "codopant": "V", "share": 50}, "added_cations_1e14_per_cm2": {"Ag": 3.63, "V": 3.63}, "method": "Learned potentials made this structure. NEP89 quenched the two films, and PET-MAD relaxed them, and then, with every mass set to 25 u, melted the middle of the stack at 5000 K, held it at 3200 K for 4.5 ps, cooled it to 1400 K in 9 ps and then to 100 K, and relaxed it. r²SCAN at 500 eV (PAW, Γ point, dipole correction) then relaxed it for up to 12 steps, towards 0.12 eV/Å. Atoms tagged 0 stayed where the potentials put them, and those tagged 2 moved as one body. The undoped stacks' and crystalline oxides' values were calculated beforehand in the DFT code, with the same PAW files. A threshold shift is the vacuum step of a blank, which is the same stack with a layer of HfO₂, less this stack's.", "check_against_measurements": "This method missed its check: for six elements, differences between mean shifts were 0.32 V off, where 0.25 was allowed and predicting no change gives 0.44. That supports a large change's direction, and not its size. The other quantities are unchecked. No measured shift was compared for Ag. No measured shift was compared for V.", "limits": "There is no silicon channel, gate metal or fixed charge, and the layer was put at the interface by hand. The potentials have no explicit long-range electrostatics. PET-MAD's energies favour large dipoles more than r²SCAN's do, so it probably exaggerates differences between layers. The slab's free faces can set its gap. The melt's height is fixed by an assumed volume for each oxide, which the added thickness mostly repeats.", "note": "This is one small glass. Its step scatters from glass to glass by 0.6 to 1.2 V, depending on the layer, so only the mean of many is a prediction. A state's shares are as the DFT code divides it among the atoms, and another division would give other shares.", "zero_of_the_shifts": "The blank only adds HfO₂ to HfO₂, which should shift nothing, yet its vacuum step lies 0.26 ± 0.05 V from that of the stack with no layer, for an unknown cause. So the zero of these shifts is unsure by about that much, and those from the blank were mostly more negative than the measured ones.", "threshold_shift_of_all_cells_V": {"mean": -0.588, "standard_error": 0.077, "cells": 123, "mean_from_the_stack_with_no_layer": -0.32}, "r2SCAN": {"vacuum_step_hafnia_less_silica_eV": -0.528, "slab_gap_eV": 2.139, "highest_filled_state_shares": {"O": 0.55, "Si": 0.0, "Hf": 0.03, "V": 0.01, "Ag": 0.41}, "lowest_empty_state_shares": {"O": 0.28, "Si": 0.0, "Hf": 0.03, "V": 0.65, "Ag": 0.04}, "threshold_shift_V": -0.823, "largest_force_left_eV_per_angstrom": 0.475, "dopants": {"Ag": {"effective_coordination_number": 3.1, "oxygen_bond_angstrom": 2.343, "share_of_its_oxygens_on_Si": 0.18, "share_of_its_oxygens_on_Hf": 0.45}, "V": {"effective_coordination_number": 3.83, "oxygen_bond_angstrom": 1.712, "share_of_its_oxygens_on_Si": 0.0, "share_of_its_oxygens_on_Hf": 0.67}}, "Si_O_Si_bridges": 48, "oxygens_on_one_Si": 0, "O_O_bonds": 0}, "structure_from_the_learned_potentials": {"cell_angstrom": [10.5, 10.5, 29.0], "elements": "O O O O Si O O Si O Si O Si O O O O O Si Si O O Si Si Si O Si O O O Si O O O Si Si O O O Si O Si O O Si O Si O O Si O O O O O Si O O O O O O Si O Si Si O O O Si O O Si O O Hf O O O O O Hf O Hf Hf O O O Hf Hf O Hf Hf O O Hf Hf O O O O O O O O O Hf O O Hf Hf O O O O O O O Hf O O O Hf Hf Hf O Hf Hf O O O Hf O O O Hf O O O Hf O Hf O Hf O V O V O Ag O O O O O O Ag O Ag Ag O O O V V", "tags": "11101010110011101010101001111111010100000111000000000001100111001111000111221212221211212222211111112212122121221211212111211122221221122111212211111111111111111111", "positions_angstrom": [[2.384, 5.795, 11.371], [7.703, 8.385, 9.505], [9.846, 2.46, 11.93], [5.884, 2.443, 5.428], [0.707, 1.734, 11.411], [0.564, 1.267, 5.342], [7.19, 1.816, 11.92], [8.22, 1.629, 8.228], [8.651, 6.018, 9.396], [3.63, 5.344, 10.419], [4.979, 0.571, 7.193], [3.121, 4.092, 7.61], [6.541, 9.692, 11.571], [0.48, 9.4, 9.653], [9.331, 0.903, 17.842], [8.508, 2.124, 5.188], [9.094, 9.344, 11.531], [9.2, 8.319, 5.805], [1.412, 8.286, 8.915], [8.0, 7.351, 5.199], [5.768, 0.955, 9.769], [5.835, 0.018, 8.446], [7.721, 8.602, 11.116], [1.862, 1.843, 8.705], [3.276, 1.653, 5.559], [4.306, 7.813, 8.995], [8.469, 2.13, 9.728], [3.115, 4.969, 8.948], [10.167, 5.72, 11.532], [0.983, 6.564, 11.102], [8.001, 4.291, 11.339], [0.899, 6.854, 9.499], [7.012, 6.582, 7.476], [8.624, 5.781, 11.009], [3.934, 6.487, 6.097], [2.926, 8.518, 9.458], [9.583, 1.3, 7.424], [5.411, 6.386, 5.403], [4.66, 1.943, 6.377], [0.157, 7.94, 5.156], [6.974, 6.236, 5.874], [0.762, 0.202, 11.934], [3.18, 1.861, 9.689], [8.396, 2.709, 11.221], [1.915, 0.639, 7.613], [9.534, 1.0, 5.821], [1.792, 3.168, 7.742], [2.84, 7.321, 5.238], [8.152, 7.243, 8.436], [7.395, 0.229, 8.04], [2.162, 9.77, 5.352], [4.149, 7.168, 7.539], [7.429, 4.682, 5.556], [3.195, 5.057, 6.322], [1.643, 8.293, 5.735], [4.637, 1.396, 11.939], [4.63, 6.633, 10.125], [9.048, 9.944, 5.554], [7.467, 2.858, 7.47], [7.78, 7.041, 11.679], [4.208, 3.924, 11.024], [6.052, 0.753, 11.34], [4.41, 3.12, 7.467], [1.981, 0.748, 5.968], [3.579, 2.414, 11.174], [0.669, 1.822, 9.794], [5.359, 9.03, 8.836], [2.114, 2.399, 11.994], [7.337, 3.072, 5.862], [9.196, 7.953, 7.408], [1.437, 8.235, 7.332], [0.184, 9.344, 11.264], [7.521, 3.426, 20.17], [4.149, 8.424, 16.349], [2.202, 0.581, 23.416], [0.45, 6.98, 23.841], [7.721, 7.269, 16.503], [2.206, 9.828, 21.832], [7.243, 4.99, 17.76], [5.703, 9.835, 21.829], [9.202, 0.582, 23.414], [5.703, 7.308, 22.03], [7.422, 7.295, 18.641], [5.702, 0.585, 23.413], [5.328, 6.392, 18.807], [9.215, 8.75, 18.291], [5.702, 2.058, 22.023], [5.915, 4.604, 19.742], [7.454, 8.422, 22.312], [7.453, 4.54, 23.786], [5.702, 5.834, 23.418], [0.454, 3.167, 22.314], [3.954, 4.539, 23.789], [0.389, 0.718, 19.834], [9.101, 10.196, 19.626], [0.387, 2.114, 18.203], [3.94, 8.676, 20.051], [7.31, 0.697, 19.574], [2.036, 8.735, 18.19], [2.157, 3.429, 18.13], [0.453, 4.537, 23.786], [9.203, 7.303, 22.02], [0.503, 8.702, 20.227], [7.456, 6.982, 23.839], [7.38, 8.686, 20.204], [7.454, 3.172, 22.312], [2.203, 7.3, 22.026], [2.047, 0.886, 17.933], [3.952, 8.42, 22.316], [3.829, 7.634, 18.252], [7.453, 9.79, 23.787], [0.451, 9.787, 23.783], [0.424, 3.335, 20.14], [2.203, 2.05, 22.025], [3.96, 3.754, 20.153], [5.943, 8.919, 18.109], [3.951, 6.98, 23.844], [2.07, 4.627, 19.737], [9.204, 2.054, 22.025], [2.441, 6.221, 18.505], [5.4, 3.315, 18.05], [5.726, 10.134, 19.798], [3.952, 3.171, 22.314], [0.135, 4.533, 16.121], [1.968, 4.946, 15.333], [2.104, 10.107, 19.64], [2.202, 5.831, 23.418], [5.702, 4.586, 21.831], [3.952, 1.73, 23.84], [3.954, 9.789, 23.79], [3.681, 2.062, 17.992], [7.452, 1.732, 23.838], [9.2, 9.831, 21.829], [7.423, 5.943, 20.19], [9.164, 4.756, 19.734], [9.204, 4.58, 21.828], [0.453, 1.729, 23.844], [0.484, 5.891, 20.072], [0.446, 7.379, 18.657], [6.533, 9.7, 15.341], [9.202, 5.833, 23.412], [0.406, 2.559, 16.052], [0.454, 8.417, 22.312], [2.205, 4.579, 21.833], [3.56, 4.312, 15.23], [9.888, 3.968, 17.915], [6.152, 4.249, 16.746], [0.916, 8.016, 11.85], [7.388, 1.585, 17.113], [0.162, 6.705, 16.608], [6.903, 3.271, 15.62], [9.399, 8.298, 14.655], [9.177, 6.375, 18.583], [4.869, 5.265, 16.049], [4.013, 4.136, 13.662], [1.689, 2.093, 14.381], [4.018, 0.787, 19.611], [9.096, 9.974, 16.094], [6.086, 3.288, 13.534], [3.632, 2.759, 15.936], [4.926, 0.681, 16.996], [9.227, 5.356, 14.966], [9.165, 7.006, 15.648], [5.408, 9.598, 16.499]]}, "structure_after_r2SCAN": {"cell_angstrom": [10.5, 10.5, 29.0], "elements": "O O O O Si O O Si O Si O Si O O O O O Si Si O O Si Si Si O Si O O O Si O O O Si Si O O O Si O Si O O Si O Si O O Si O O O O O Si O O O O O O Si O Si Si O O O Si O O Si O O Hf O O O O O Hf O Hf Hf O O O Hf Hf O Hf Hf O O Hf Hf O O O O O O O O O Hf O O Hf Hf O O O O O O O Hf O O O Hf Hf Hf O Hf Hf O O O Hf O O O Hf O O O Hf O Hf O Hf O V O V O Ag O O O O O O Ag O Ag Ag O O O V V", "tags": "11101010110011101010101001111111010100000111000000000001100111001111000111221212221211212222211111112212122121221211212111211122221221122111212211111111111111111111", "positions_angstrom": [[2.348, 5.755, 11.34], [7.687, 8.385, 9.49], [9.846, 2.458, 11.931], [5.884, 2.443, 5.428], [0.723, 1.761, 11.412], [0.564, 1.267, 5.342], [7.19, 1.817, 11.877], [8.22, 1.629, 8.228], [8.656, 6.022, 9.391], [3.657, 5.328, 10.463], [4.979, 0.571, 7.193], [3.121, 4.092, 7.61], [6.543, 9.687, 11.574], [0.466, 9.393, 9.611], [9.705, 3.031, 17.253], [8.508, 2.124, 5.188], [9.102, 9.358, 11.48], [9.2, 8.319, 5.805], [1.41, 8.276, 8.914], [8.0, 7.351, 5.199], [5.772, 0.943, 9.771], [5.835, 0.018, 8.446], [7.722, 8.611, 11.102], [1.862, 1.843, 8.705], [3.276, 1.653, 5.559], [4.306, 7.804, 9.004], [8.487, 2.146, 9.713], [3.16, 4.932, 8.972], [10.162, 5.726, 11.528], [0.974, 6.563, 11.078], [8.008, 4.294, 11.33], [0.889, 6.84, 9.473], [7.012, 6.582, 7.476], [8.619, 5.785, 11.007], [3.934, 6.487, 6.097], [2.92, 8.5, 9.463], [9.583, 1.3, 7.424], [5.411, 6.386, 5.403], [4.66, 1.943, 6.377], [0.157, 7.94, 5.156], [6.974, 6.236, 5.874], [0.833, 0.214, 11.835], [3.188, 1.826, 9.668], [8.392, 2.703, 11.219], [1.915, 0.639, 7.613], [9.534, 1.0, 5.821], [1.792, 3.168, 7.742], [2.84, 7.321, 5.238], [8.152, 7.243, 8.436], [7.395, 0.229, 8.04], [2.162, 9.77, 5.352], [4.149, 7.168, 7.539], [7.429, 4.682, 5.556], [3.195, 5.057, 6.322], [1.643, 8.293, 5.735], [4.617, 1.361, 11.922], [4.637, 6.626, 10.122], [9.048, 9.944, 5.554], [7.467, 2.858, 7.47], [7.784, 7.052, 11.664], [4.215, 3.885, 11.056], [6.054, 0.758, 11.352], [4.41, 3.12, 7.467], [1.981, 0.748, 5.968], [3.579, 2.379, 11.151], [0.673, 1.875, 9.789], [5.349, 9.028, 8.82], [2.123, 2.464, 11.968], [7.337, 3.072, 5.862], [9.196, 7.953, 7.408], [1.437, 8.235, 7.332], [0.195, 9.366, 11.231], [7.828, 5.651, 19.491], [4.434, 10.871, 15.749], [2.518, 2.787, 22.768], [0.766, 9.186, 23.192], [8.055, 9.52, 15.832], [2.522, 12.034, 21.184], [7.576, 7.219, 16.958], [6.019, 12.041, 21.18], [9.517, 2.788, 22.766], [6.018, 9.514, 21.381], [7.766, 9.501, 17.95], [6.018, 2.791, 22.765], [5.655, 8.592, 18.084], [9.571, 10.922, 17.625], [6.018, 4.264, 21.375], [6.242, 6.84, 19.084], [7.769, 10.628, 21.664], [7.769, 6.746, 23.137], [6.018, 8.04, 22.769], [0.77, 5.373, 21.666], [4.27, 6.745, 23.141], [0.702, 2.918, 19.259], [9.435, 12.346, 19.011], [0.705, 4.3, 17.628], [4.302, 10.886, 19.384], [7.663, 2.9, 18.969], [2.357, 10.974, 17.569], [2.426, 5.751, 17.448], [0.768, 6.743, 23.137], [9.519, 9.509, 21.371], [0.797, 10.913, 19.592], [7.771, 9.188, 23.191], [7.712, 10.888, 19.54], [7.769, 5.378, 21.663], [2.518, 9.506, 21.378], [2.43, 3.174, 17.419], [4.267, 10.626, 21.668], [4.161, 9.889, 17.62], [7.769, 11.996, 23.139], [0.767, 11.993, 23.135], [0.751, 5.55, 19.507], [2.518, 4.256, 21.376], [4.241, 5.867, 19.436], [6.34, 11.107, 17.431], [4.266, 9.186, 23.196], [2.35, 6.878, 19.114], [9.52, 4.26, 21.376], [2.808, 8.486, 17.971], [5.737, 5.58, 17.415], [6.043, 12.385, 19.123], [4.268, 5.377, 21.666], [0.637, 6.653, 15.535], [2.377, 6.794, 14.417], [2.426, 12.339, 19.046], [2.518, 8.037, 22.77], [6.018, 6.792, 21.182], [4.268, 3.936, 23.192], [4.27, 11.995, 23.141], [4.015, 4.414, 17.667], [7.767, 3.938, 23.19], [9.516, 12.037, 21.181], [7.753, 8.148, 19.487], [9.486, 6.961, 19.071], [9.519, 6.786, 21.18], [0.768, 3.935, 23.195], [0.769, 8.111, 19.438], [0.786, 9.591, 18.029], [6.694, 12.334, 14.71], [9.518, 8.039, 22.763], [0.739, 4.662, 15.503], [0.769, 10.623, 21.663], [2.521, 6.785, 21.185], [3.96, 6.127, 14.473], [10.205, 6.131, 17.287], [6.485, 6.395, 16.022], [0.914, 8.025, 11.807], [7.901, 3.953, 16.583], [0.688, 8.806, 16.028], [7.193, 5.288, 14.992], [9.884, 10.364, 14.122], [9.515, 8.548, 17.858], [5.174, 7.262, 15.197], [4.529, 5.618, 13.012], [2.116, 3.476, 14.327], [4.284, 3.033, 19.215], [9.36, 12.161, 15.448], [6.032, 3.832, 13.543], [3.976, 4.724, 15.47], [5.331, 2.884, 16.874], [9.665, 7.508, 14.48], [9.595, 9.141, 15.168], [5.719, 11.967, 15.979]]}, "run_times": ["melt and quench of 2 cells with the learned potential PET-MAD, 64 runs (164 atoms): 2,254 to 5,257 s each on 4 vCPUs (AMD EPYC, Intel Xeon).", "r²SCAN relaxation, 126 runs (164 atoms): 85 to 1,202 s each on 16 vCPUs (AMD EPYC, Intel Xeon).", "HSE06 single point, 4 runs (164 atoms): 884 to 1,703 s each on 16 vCPUs (Intel Xeon)."]}